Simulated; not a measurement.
{"formula": "BaAlSi2", "space_group": "Pnma", "property": "orbital make-up of the electronic states", "method": {"name": "r²SCAN, with Löwdin's projections of the states", "program": "our DFT code", "known_error": "In our tests on 61 crystals, our DFT code and VASP agreed within 0.05 eV on a centre and 1 point on a share nine times in ten, but another choice of orbitals often changes a share by 10 to 60% of itself, and typically moves a centre by 0.1 eV, or by 0.3 for an early metal's d and 0.7 for a metal's p."}, "notes": ["Our DFT code projects the states on free atoms' orbitals, made orthogonal by Löwdin's method, and our own script averages over energy, so counts and shares are approximate.", "A shell's centre is the mean energy of the middle 80% of its filled states, over all its element's atoms, and its marks are the means around their 10% and 90% points. Its count includes its share of the bonds, so a formally empty shell has one too.", "Energies are from the Fermi level, and states are counted down to −17 eV. A shell may have gaps between its marks, so its centre is a mean and needn't be a level. Weight in a distant band can pull a mark far out, and the centre too.", "Densities of states are of both spins, and are converged to about 5%, except beside narrow peaks and in dips. Those at the Fermi level are averaged over about 0.1 eV, so beside a steep edge they take in its tail.", "The rest of the states lies in shells that aren't named, such as most elements' outer s, or in no orbital, as between the atoms. Most metals' empty p shells aren't projected on, so their neighbours' counts and shares take in part of that weight.", "The empty d shell of Ba is projected on for the shares, and not for the counts.", "The d shell of Ba is wide enough to take in part of the neighbours' states, so its weight at the Fermi level can be too high.", "These states are calculated without spin–orbit coupling, which would split Ba 5p."], "caution": "The crystal's structure or ground state is in some doubt; see the notes after the results.", "values": {"filled_shells": {"Ba 5p": {"electrons_per_atom": 5.9, "centre_eV": -13.94, "lower_mark_eV": -14.2, "upper_mark_eV": -12.9}, "Al 3p": {"electrons_per_atom": 2.1, "centre_eV": -4.83, "lower_mark_eV": -10.3, "upper_mark_eV": -1.4}, "Si 3p": {"electrons_per_atom": 3.3, "centre_eV": -3.2, "lower_mark_eV": -7.7, "upper_mark_eV": -0.8}}, "states_at_the_fermi_level_per_eV_per_atom": 0.19, "mean_states_per_eV_per_atom_in_ranges_from_the_fermi_level": {"−1.5 to 0 eV": 0.34, "−0.3 to 0 eV": 0.21, "0 to 0.3 eV": 0.18, "0 to 1.5 eV": 0.41}, "shares_at_the_fermi_level_percent": {"Si 3p": 51, "Ba 5d": 24, "Al 3p": 7, "the rest": 19}, "states_at_the_fermi_level_per_eV_per_atom_of_its_element": {"Ba 5d": 0.19, "Al 3p": 0.051, "Si 3p": 0.2}}, "structure": {"cell": {"a": 15.386, "b": 4.164, "c": 11.935}, "sites": [["Ba", "4c", 0.0785, 0.25, 0.2474], ["Ba", "4c", 0.2913, 0.25, 0.0316], ["Al", "4c", 0.0482, 0.25, 0.933], ["Al", "4c", 0.3375, 0.25, 0.3206], ["Si", "4c", 0.0353, 0.25, 0.529], ["Si", "4c", 0.0905, 0.25, 0.7199], ["Si", "4c", 0.2444, 0.25, 0.7564], ["Si", "4c", 0.3871, 0.25, 0.5177]], "relaxed_in": "r²SCAN", "starting_structure": "a calculated one from the Alexandria database"}, "ground_state": {"method": "r²SCAN", "program": "our DFT code", "energy_above_hull_meV_per_atom": 59, "magnetic_order": "none"}, "notes_on_the_results": {"notes": ["Within 1.5 eV of the Fermi level the density of states, per eV and atom and averaged over about 0.1 eV, is highest (0.64) at +1.30 eV. Within 1.5 eV of the Fermi level it is lowest (0.17) at +0.05 eV.", "The remaining notes are on the crystal's structure and ground state.", "The ground state's bands, in r²SCAN, touch or overlap only slightly, and that functional can close a real gap."]}, "run_times": {"this_property": ["Our DFT code, r²SCAN single point with density of states, 2 runs (32 atoms, 81 k-points, 480-point k-mesh for the density of states): 97 s to 1.8 min each on 16 vCPUs (AMD EPYC).", "Of these, the runs added for the analysis of the shells (methods run: r²SCAN) used 26 vCPU-minutes.", "Of these, the runs added for the analysis of the Fermi level (methods run: r²SCAN) used 28 vCPU-minutes.", "A calculation may also rest on runs that weren't added for it."]}}